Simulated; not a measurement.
{"formula": "SrZnSnSe4", "space_group": "Ama2", "property": "effective masses", "method": {"name": "r²SCAN+rVV10 without spin–orbit coupling or phonons, as the bare bands' conductivity masses, averaged over each edge's carriers at 300 K", "program": "The DFT code and BoltzTraP2 26.3.1", "known_error": "In our tests against HSE06 with spin–orbit coupling, r²SCAN's mean masses were 8% off for the electrons of 12 semiconductors and 13% off for the holes of nine, which were mostly too light."}, "notes": ["A carrier's mass is the harmonic mean over directions.", "The distance to the next band is the least at one k-point, among the states within 0.1 eV of the edge.", "Spin–orbit coupling on its heavy atoms can change the masses markedly.", "Coordinates of k are in the reciprocal axes of the conventional cell.", "The remaining notes are on the crystal's structure and ground state.", "The gap in r²SCAN+rVV10 is typically 20 to 30% too narrow, by our tests."], "caution": "Some of these results are doubtful; see the notes after them.", "structure": {"cell": {"a": 10.876, "b": 10.957, "c": 6.569}, "sites": [["Sr", "4a", 0, 0, 0], ["Zn", "4b", 0.25, 0.1503, 0.4306], ["Sn", "4b", 0.25, 0.2791, 0.9977], ["Se", "4b", 0.25, 0.0852, 0.7785], ["Se", "4b", 0.25, 0.4486, 0.7447], ["Se", "8c", 0.075, 0.2516, 0.2522]], "relaxed_in": "r²SCAN+rVV10", "starting_structure": "a calculated one, made by putting other elements into a structure from the Materials Project or the Crystallography Open Database and relaxing it with the learned potential PET-OMat"}, "values": {"electron_mass_mₑ": 0.9, "electron_masses_by_direction_mₑ": {"along c": 0.59, "along a": 0.93, "along b": 1.8}, "electron_density_of_states_mass_mₑ": 1.2, "effective_density_of_conduction_states_at_300_K_per_cm3": 3.3e+19, "conduction_bottom_at": "zone-boundary point k = (0, 1, 0)", "distance_to_the_next_conduction_band_eV": 0.3, "hole_mass_mₑ": 1.1, "hole_masses_by_direction_mₑ": {"along a": 0.64, "along c": 1.1, "along b": 2.6}, "hole_density_of_states_mass_mₑ": 2.1, "effective_density_of_valence_states_at_300_K_per_cm3": 7.6e+19, "valence_top_at": "near k = (0, 0.33, 0)", "distance_to_the_next_valence_band_eV": 0.0}, "ground_state": {"method": "r²SCAN+rVV10", "program": "dft", "energy_above_hull_meV_per_atom": 12, "magnetic_order": "none"}, "notes_on_the_results": {"notes": ["HSE06 puts the conduction bottom at zone-boundary point k = (0, 0.5, 0.5), so the electrons' masses may differ from these.", "HSE06 puts the valence top at Γ, so the holes' masses may differ from these."]}, "run_times": {"this_property": ["r²SCAN+rVV10 single point with band energies, 6 runs (14 atoms, 32 k-points): from 15 s (bands at 32 k-points) to 88 s (bands at 320 k-points) on 16 vCPUs (AMD EPYC), summing to 4.8 min.", "r²SCAN+rVV10 single point with band energies (14 atoms, 32 k-points, bands at 1 k-point): 32 s on 4 vCPUs (AMD EPYC).", "BoltzTraP2, band interpolation and Boltzmann transport (14 atoms, 7 bands, 615 irreducible k-points): 11 s on 4 vCPUs (Intel Xeon).", "Together these used 79 vCPU-minutes."]}}